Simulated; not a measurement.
{"material": "amorphous Al₅₅Si₃₀La₁₅ oxynitride with 26% N", "nominal_atomic_percent": {"Al": 22.36, "La": 6.1, "N": 15.43, "O": 43.92, "Si": 12.19}, "how_its_cells_were_made": "The learned potential PET-MAD-S 1.6 cooled 6 melts of about 98 atoms (starting temperature 3700 to 4200 K) at 82 to 92 K/ps, with its pressure corrected to DFT's, to 45% of their starting temperature, and then to 300 K in a few ps. VASP, in r²SCAN+rVV10 without spin, then relaxed each glass's atoms and volume at 0 K. Springs kept the hot anions from pairing. So fast a quench leaves more disorder than a real glass has, and the composition may really crystallise or unmix.", "cell": "Number 5 of 6. One cell's values scatter about the glass's.", "atoms_in_the_cell": {"Al": 21, "La": 6, "N": 15, "O": 42, "Si": 12}, "structure": {"method": "A learned potential's quench, last relaxed in r²SCAN+rVV10 by our DFT code.", "cubic_cell_side_angstrom": 10.514, "positions_angstrom": {"Al": [[1.64, 7.96, 1.1], [10.08, 0.25, 0.38], [9.3, 9.67, 4.84], [1.67, 8.52, 5.55], [4.6, 8.58, 6.26], [0.18, 6.59, 7.58], [3.08, 1.59, 7.49], [2.46, 0.52, 4.96], [0.91, 10.32, 3.06], [1.12, 4.88, 9.46], [2.46, 0.08, 10.05], [9.21, 3.18, 10.05], [8.25, 6.03, 5.81], [10.13, 3.16, 4.53], [4.06, 3.8, 9.24], [3.76, 9.08, 3.3], [10.05, 5.71, 1.45], [6.13, 4.71, 5.54], [2.29, 8.03, 8.54], [4.98, 3.71, 3.15], [9.38, 8.01, 9.91]], "La": [[8.3, 1.64, 2.59], [1.8, 2.98, 1.72], [5.92, 0.81, 5.32], [7.03, 5.87, 9.0], [6.04, 0.54, 9.11], [10.46, 0.59, 7.49]], "N": [[5.88, 9.59, 7.31], [3.31, 9.33, 5.1], [7.61, 4.49, 6.68], [7.42, 8.23, 2.3], [10.44, 4.37, 0.25], [7.08, 6.01, 4.23], [3.66, 7.53, 7.46], [0.65, 10.1, 5.01], [0.99, 4.21, 5.09], [10.22, 7.57, 1.08], [6.64, 3.79, 2.34], [4.82, 7.62, 2.97], [1.46, 2.3, 7.13], [9.84, 10.07, 2.07], [6.23, 8.61, 5.05]], "O": [[2.84, 6.72, 1.15], [9.36, 6.79, 8.67], [2.46, 3.86, 9.88], [7.63, 7.84, 10.19], [9.19, 2.73, 8.35], [9.76, 9.7, 9.54], [2.12, 8.87, 10.14], [8.7, 3.98, 3.91], [5.55, 6.73, 0.7], [0.36, 5.58, 3.0], [6.17, 1.65, 0.98], [5.53, 3.29, 4.76], [10.47, 2.27, 3.05], [2.84, 4.72, 7.03], [2.18, 1.0, 3.29], [1.43, 6.57, 9.08], [4.91, 5.85, 5.89], [7.51, 3.71, 10.2], [4.08, 5.05, 2.58], [9.33, 2.33, 5.88], [5.79, 9.48, 0.32], [2.57, 0.08, 8.3], [4.86, 10.49, 2.86], [0.99, 8.24, 7.22], [9.01, 1.62, 0.31], [4.14, 2.4, 2.37], [7.43, 7.16, 6.92], [5.01, 3.91, 0.15], [7.09, 1.79, 7.16], [9.45, 8.18, 3.9], [1.15, 1.0, 0.24], [0.45, 4.76, 7.74], [3.82, 0.74, 0.37], [4.37, 2.26, 8.46], [9.99, 6.29, 5.78], [2.11, 9.05, 2.45], [8.36, 5.65, 1.77], [8.07, 0.29, 4.29], [1.74, 6.95, 4.81], [8.62, 9.43, 6.48], [4.8, 5.2, 8.43], [3.69, 1.36, 5.87]], "Si": [[6.41, 7.63, 3.66], [1.44, 3.9, 6.7], [8.26, 2.93, 7.0], [4.28, 6.47, 1.84], [3.96, 5.9, 7.18], [6.5, 8.15, 0.84], [6.34, 3.35, 0.76], [9.18, 8.46, 2.32], [0.67, 5.8, 4.57], [7.13, 8.72, 6.51], [7.72, 4.92, 3.02], [4.72, 1.05, 1.67]]}}, "density": {"method": "The volume that VASP's r²SCAN+rVV10 gave after the learned potential's quench.", "known_error": "It was 4% from the measured density (root mean square) in 45 oxide glasses and dense films.", "g_per_cm3": 3.74}, "thermal_conductivity": {"method": "Calculated by the harmonic theory of Allen and Feldman, in r²SCAN+rVV10 without spin, by our plane-wave PAW DFT code. That relaxed the cell's atoms again at its volume, to 0.003 eV/Å, and found its force constants by perturbation theory, at 500 eV and Γ. They were interpolated to 4×4×4 wavevectors, with the long-ranged forces of the Born charges. A mode's diffusivity sums its couplings to the others by the heat flux, and we gave that sum's delta function a Gaussian's standard deviation of 1.5 meV, which is four spacings of the lower half of the modes. The modes have Bose–Einstein statistics, and the structure is frozen at every temperature. Anharmonicity, the long free paths of sound waves, any electrons' heat and a film's interfaces are left out.", "known_error": "It usually reads low, and it failed its check on films. For about 55 bulk oxide glasses at room temperature, it gave a median 0.8 of the measured value, and 0.65 to 1.1 for eight in ten. About a quarter of those were measured as diffusivities, which we multiplied by our own heat capacities. For 19 oxide and nitride films the median was 0.8 too, but that range was 0.5 to 1.6, and it predicted the changes between one laboratory's films no better than assuming none. In–Zn and In–Ga–Zn oxides read 0.45 to 0.75, and no oxide of Hf or Zr could be checked. Other temperatures are nearly unchecked, and the cold values can be much lower still, as Si₃N₄'s was at 100 K.", "at_300_k_w_per_m_k": 0.981, "along_x_y_and_z_at_300_k_w_per_m_k": [1.01, 0.971, 0.964], "by_temperature_w_per_m_k": {"100 K": 0.422, "150 K": 0.632, "200 K": 0.785, "250 K": 0.898, "300 K": 0.981, "400 K": 1.09, "500 K": 1.15, "600 K": 1.19}}, "dielectric_response": {"method": "Perturbation theory in r²SCAN+rVV10 by our DFT code, on a shifted 2×2×2 mesh, with the ions' part from the harmonic modes at Γ. One soft mode can dominate that part in a cell.", "known_error": "These weren't themselves checked against measurements. In 356 oxide cells both constants were a median 2% above those of a method in VASP, whose static constant erred by about 25% against measured oxides. That one was 1.6 to 1.8 times too high for five of nine films with much La or Zr, and only 0.4 to 0.6 of the four highest measured constants, those of Nb₂O₅, SrTa₂O₆, LaLuO₃ and a bismuth borate.", "electronic_dielectric_constant": 3.38, "static_dielectric_constant": 11.3, "mean_born_charges_e": {"Al": 2.68, "La": 4.03, "N": -2.34, "O": -2.0, "Si": 3.23}}, "run_times": ["r²SCAN+rVV10 relaxation, perturbation theory with a field and Allen–Feldman sums in our DFT code (96 atoms): 348 s on 16 vCPUs (AMD EPYC)."]}